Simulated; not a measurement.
{"formula": "CaW2Al4", "space_group": "I4/mmm", "property": "optical response and colour of a metal", "method": {"name": "r²SCAN", "program": "dft", "known_error": "In our tests on 21 metals, its reflectance near 633 nm missed the measured one by 4 percentage points in the median, but by 19 to 28 in copper, TiN and AuAl₂, and in an earlier test by 38 in VN."}, "notes": ["The spectrum is that of independent particles, without local fields or spin–orbit coupling. The free electrons' damping isn't calculated, but taken as 0.1 eV. The transitions between bands are smeared by 0.1 eV, and their lifetimes, which would smooth peaks and dips, are left out.", "A reflectance is a flat surface's at normal incidence, and the colour is that of its mirror reflection in daylight. They and ε are means over polarisations. The film is free-standing and has that mean ε, and the sunlight is AM1.5G. The sphere is far smaller than the wavelength, and a value for a range is a mean over photon energy. The dip is the lowest clear local minimum from 390 to 750 nm, and its place is only rough.", "The lowest plasmon is taken as the first energy at which ε₁ rises through zero with an ε₂ under 2, or under 5 if that zero is sharp. The strongest peak of energy loss can lie far higher. Over 8 eV ε₁ often grazes zero, so the plasmon can be many eV wide, and another zero could have counted. Its energy hasn't been tested against measurement."], "values": {"unscreened_plasma_energy_of_free_electrons_eV": 4.12, "least_unscreened_plasma_energy_over_polarisations_eV": 3.6, "polarisation_of_plasmon_and_onset": "across c", "lowest_plasmon_eV": 17.05, "interband_onset_eV": null, "reflectance_percent": {"450 nm": 43, "550 nm": 45, "633 nm": 46, "650 nm": 46}, "permittivity_at_633_nm": {"ε1": 3.1, "ε2": 15}, "dip_in_reflectance": {"wavelength_nm": 420, "reflectance_percent": 40}, "interband_ε2": {"0.5 eV": 24, "0.75 eV": 35, "1 eV": 34, "1.25 eV": 22, "1.5 eV": 18, "2 eV": 15, "3 eV": 11, "5 eV": 14}, "colour_CIELAB": {"L*": 73, "a*": -1, "b*": 3, "C*": 3}, "sunlight_absorbed_by_an_opaque_piece_percent": 48, "daylight_through_a_10_nm_film_percent": 29, "width_of_hyperbolic_range_eV": 0.0, "absorption_of_a_small_sphere_in_water_um2_per_um3": {"400 to 700 nm": 15, "700 to 1350 nm": 6.5}, "mean_interband_ε2_from_800_to_2500_nm": 28}, "structure": {"cell": {"a": 6.739, "c": 5.324}, "sites": [["Ca", "2a", 0, 0, 0], ["W", "4d", 0, 0.5, 0.25], ["Al", "8h", 0.3041, 0.3041, 0]], "relaxed_in": "r²SCAN", "starting_structure": "a calculated one, made by putting other elements into a structure from the Materials Project or the Crystallography Open Database and relaxing it with the learned potential PET-OMat"}, "ground_state": {"method": "r²SCAN", "program": "dft", "energy_above_hull_meV_per_atom": 46, "magnetic_order": "none"}, "notes_on_the_results": {"notes": ["The free electrons' plasma energy is 4.12 eV (4.4 across c and 3.6 along c). The plasmon is given for light polarised across c, where the crystal conducts best. That polarisation's ε₁ first rises through zero at 1.47 eV, but with an ε₂ of 18 that is too damped to count as a plasmon. The lowest zero that is sharp, or has little loss, is the plasmon at 17.05 eV.", "Up to 8 eV, the mean ε₂ of the transitions between bands has local peaks of 34 at 0.8 eV, 13 at 3.6 eV and 14 at 5.3 eV. For light polarised across c, the ε₂ of the transitions between bands is already over 1 at 0.3 eV, the lowest energy that is looked at, so no onset is given. A clear window, in which it stays under 1 just above the plasmon, is looked for only where the plasmon lies under 5 eV.", "At 633 nm, depending on the polarisation, it reflects 48% across c and 41% along c, a contrast of 8 points by the unrounded values.", "The absorption of a small sphere of it in water has no strong, clear peak between 0.5 and 5 eV, but rises to 33 μm² per μm³ by 5 eV. The sphere's plasmon needs ε₁ near −3.5 and a small ε₂.", "From 0.54 eV to 0.99 eV, ε₁ is negative for one polarisation and positive for another, and that is the widest of several such stretches. But to count as hyperbolic it has to be larger in size than ε₂ in both, and no such range is 0.05 eV wide. Within that stretch it comes nearest at 0.67 eV, where ε is −5.4 + 39i across c and 5.6 + 40i along c."]}, "run_times": {"this_property": ["r²SCAN single point with independent-particle optics (7 atoms, 8×8×8 k-mesh, 79 bands, k·p interpolation between the k-points): 41 s on 4 vCPUs (AMD EPYC)."]}}